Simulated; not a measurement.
{"property": "capture of carriers at a defect's level", "host": "monoclinic ZrO₂", "formula": "ZrO2", "space_group": "P2_1/c", "defect": "As on a site of O", "symbol": "As_O", "level": "(+7/+6)", "lies_on": "site 2 of O's 2 kinds (3 Zr at a mean 2.09 Å in the crystal)", "series": ["Capture at the levels of As_O in monoclinic ZrO₂", "Capture at the (+7/+6) level of As_O in monoclinic ZrO₂, alone and with a neighbouring defect", "Capture at the (+7/+6) level of defects on a site of O in monoclinic ZrO₂", "Capture at the (+7/+6) level of As on an anion's site, in several hosts"], "method": "Every value is calculated by DFT, and not measured, in our plane-wave PAW DFT code. Each is under its method's name: the screened hybrid HSE06; DD-r²SCAN, which is r²SCAN with a share of 1/ε∞ = 0.206 of unscreened exact exchange; the middle-range hybrid HISS; or plain r²SCAN, whose gap is too narrow. The cell has 144 sites, on r²SCAN's lattice, with one mean-value k-point and smooth cutoffs centred on 510 eV (HSE06 and HISS) and 540 eV (DD-r²SCAN and r²SCAN). Each charge's start came from a search of many sites, shapes and spins in r²SCAN and HSE06. HSE06 relaxed those starts. To find two states that a downhill path joins, one charge's structure is then given the other charge and relaxed. Each method relaxed both states at those spins, and followed each along the line through the minima, with closed shells kept unpolarised. Lower electronic states were searched for at both minima's structures, and not at the other points. The points take a looser SCF tolerance than the default, which moved a test's energy by under 0.2 meV. Where the carrier leaves its orbital on the defect, the difference of the two curves is extended as a straight line. Levels have Kumagai and Oba's correction (Phys. Rev. B 89, 195205), and count from that method's own band edges. The ions beyond the cell are added, as a second vibration that a point charge displaces, to the relaxation energies, Huang–Rhys factors, light, barriers and cross-sections. Cross-sections follow Alkauskas, Yan and Van de Walle (Phys. Rev. B 90, 075202), on each method's anharmonic curves. All take HSE06's electron–phonon coupling with the bands within 26 meV of the edge, uncorrected for the cell's charge, and a point charge's Sommerfeld factor at HSE06's harmonic mean mass. That analysis is by our own code. There is no spin–orbit coupling, dispersion term, vibrational entropy or narrowing of the gap by vibrations.", "lab_check": {"result": "This kind missed most of the marks that were set before it was compared with measurements. Only its levels passed. The figures are HSE06's, mostly for Si, Ge and GaN, and no gate oxide or silicon nitride was checked.", "levels": "Passed in HSE06 and DD-r²SCAN, and missed in the other two. 55 of 57 were found, and missed by 0.13 eV on average (10% of the gap), and by up to 0.67. DD-r²SCAN's missed by 0.13, HISS's by 0.18 and r²SCAN's by 0.28. Differences within a host missed by 0.14 eV, which is 90% of their mean size, though those over 0.2 eV had the right sign in 93% of pairs. The only three in oxides (Ga₂O₃ and ZnO) were all about 0.4 eV too shallow (34 to 71% of their depth). HSE06's gaps of GaN and AlN are 8% too narrow, and the other hybrids' 5 to 16% too wide. Oxides' gaps may be further off.", "relaxation_energies": "Missed. 20 were too large by 0.17 eV on average (53% of the measured mean), as an offset and not a factor, and the other hybrids' were larger still. In GaN about 0.07 eV of that comes from how the measured ones are defined. Changes within a host were good to 28%, and those over 0.1 eV had the right sign in 96% of pairs. Ten phonon energies were 37% too low, largely as they leave out the ions beyond the cell.", "light": "Missed. All 16 energies were too low, by 0.45 eV on average (17%; DD-r²SCAN's missed by 12% and HISS's by 11%) and by up to 1.3 in ZnO, though changes over 0.2 eV within a host all had the right sign. Ten widths in GaN were within 11% on average, but their order was unreliable.", "cross_sections": "Missed badly. 30 of 44 got a value. The 16 that release under three times their relaxation energy were off by a median factor of 10, and by up to 10⁵. The other 14 were off by a median factor of about 6,000, and by up to 10¹⁰ or more, nearly all too low, as were all 7 at attractive centres.", "barriers": "Missed. The cross-sections' own had a value for only 11, which missed by 0.02 eV on average, or as much as their size. Of the 16 classical barriers on the curves, 8 were under 0.1 eV, and the rest were 0.12 to 2.3 eV. So a high barrier or a small cross-section here doesn't show that the real capture is slow."}, "known_error": "A random sample, of 69 levels of 25 defects, was repeated in HSE06 in a cell about twice as large, at one k-point. In gaps over 2 eV the levels moved by 0.3% of the gap on average, the relaxation energies by 1.5% of their mean and the barriers by 5% of theirs. In narrower gaps those were 1.3%, 7% and 27%, the last mostly in a few cases. Cross-sections typically moved under twofold, but at worst by over 10⁵ (in Ge). By the later, fuller set of those repeats, about one in nine distances between the minima, and one in seven Huang–Rhys factors, moved by 10% or more. Searching 26 crossings in all coordinates changed their barriers by about 20% of their mean, and lowered 5 by over 0.1 eV. In a small cell, VASP's HSE06 repeated 172 sums of the two relaxation energies to 0.3% of their mean in the wider gaps, and to 0.5% in the narrower. In one more it ended in another electronic state, and was 55% higher. A barrier that rests on an extended curve is rough. Searching 47 defects again, with three times the random moves, found a state that was over 0.1 eV lower at 5 of their 154 stable charges (3%), all in oxides.", "definitions": "Q is the mass-weighted distance along the straight line from the higher charge's minimum (x = 0) to the lower's (x = 1). A charge's relaxation energy is its energy at the other's structure above its own minimum. Its phonon energy is from the cell's curvature along Q about that minimum, and its Huang–Rhys factor counts the phonons in its relaxation. A barrier on the curves is the least classical energy at which the two states meet, with the carrier at its band's edge. Tunnelling or a crossing off the line can make a real activation energy far lower, and a repulsive centre's field adds to it. Marcus's is (released − λ)²/4λ, for the mean relaxation energy λ, where the two are within twofold. A capture is inverted if it releases more than the final charge's relaxation energy. Light's energies are vertical ones, between the level and that band's edge. They're given where they lie in the gap and both charges keep the carrier on the defect, and don't show that it glows. A width is at half height, for a Gaussian. It takes one vibration along the line for all those in the cell, and so is narrower than they would give wherever soft and stiff ones both take part. A cross-section is for direct capture by many phonons alone, into one final structure, and is the coefficient over √(3kT/m), with the density-of-states mass. It leaves out capture through excited or hydrogen-like states, other vibrations, Auger capture and light, so a real one can be far larger. The carrier is taken to be in its band, though many oxides trap holes by themselves. A host's atom between the sites, with an empty site beside it, has sometimes just swung aside by about 1 Å, with its bonds whole. A small v is a vacancy.", "notes_with_values_in_HSE06_unless_they_name_another_method": ["In this host HSE06 traps a hole with no defect, about 0.18 eV from its band's edge. So a defect binds one only by as much as its level is deeper than that.", "Some of these results are doubtful; see the notes after them."], "band_gap_eV": {"HSE06": 5.29, "DD-r²SCAN": 6.01, "HISS": 6.14, "r²SCAN": 4.15}, "level_above_valence_band_eV": {"HSE06": 2.45, "DD-r²SCAN": 2.75, "HISS": 3.08, "r²SCAN": 1.42}, "distance_between_the_minima_u½Å": {"HSE06": 5.67, "DD-r²SCAN": 5.8, "HISS": 5.84, "r²SCAN": 5.58}, "longest_move_of_an_atom_Å": {"HSE06": 0.61, "DD-r²SCAN": 0.62, "HISS": 0.63, "r²SCAN": 0.59}, "part_of_each_relaxation_energy_from_ions_beyond_the_cell_eV": 0.27, "states": [{"charge": 7, "net_spin_μB": 0, "structure_in_HSE06": "One O lies between the sites, with 1 As at 1.76 Å, 1 Zr at 2.08 Å and 5 O at 2.53 to 2.67 Å. One As lies between the sites, with 6 O at 1.76 to 1.94 Å and 2 Zr at 2.75 to 2.85 Å. A 3-fold site of O is empty, 1.46 Å from the O and 2.47 Å from the As. A 3-fold site of O is empty, 1.50 Å from the O and 2.60 Å from the As. The two empty sites are 2.85 Å apart. Those two atoms are 1.76 Å apart. Of the host's other atoms, these have drawn apart: Zr–O from 2.27 to 2.99 Å and O–Zr from 2.26 to 3.07 Å.", "relaxation_energy_eV": {"HSE06": 2.27, "DD-r²SCAN": 2.32, "HISS": 2.53, "r²SCAN": 1.91}, "phonon_energy_meV": {"HSE06": 35, "DD-r²SCAN": 35, "HISS": 37, "r²SCAN": 32}, "Huang_Rhys_factor": {"HSE06": 61.0, "DD-r²SCAN": 62.0, "HISS": 64.0, "r²SCAN": 55.0}}, {"charge": 6, "net_spin_μB": 1, "structure_in_HSE06": "One O lies between the sites, with 1 As at 1.74 Å, 2 Zr at 2.11 to 2.76 Å and 4 O at 2.63 to 2.71 Å. One As lies between the sites, with 4 O at 1.73 to 1.97 Å and 1 Zr at 2.81 Å. A 3-fold site of O is empty, 1.16 Å from the O and 2.42 Å from the As. A 3-fold site of O is empty, 1.81 Å from the O and 2.68 Å from the As. The two empty sites are 2.85 Å apart. Those two atoms are 1.74 Å apart.", "relaxation_energy_eV": {"HSE06": 1.99, "DD-r²SCAN": 2.16, "HISS": 2.16, "r²SCAN": 1.98}, "phonon_energy_meV": {"HSE06": 28, "DD-r²SCAN": 29, "HISS": 29, "r²SCAN": 28}, "Huang_Rhys_factor": {"HSE06": 65.0, "DD-r²SCAN": 69.0, "HISS": 68.0, "r²SCAN": 65.0}}], "electron_capture": {"reaction": "As_O(+7) + e⁻ → As_O(+6)", "centre": "attractive", "energy_released_eV": {"HSE06": 2.84, "DD-r²SCAN": 3.26, "HISS": 3.06, "r²SCAN": 2.73}, "barrier_rests_on_an_extended_curve_in": "HSE06, DD-r²SCAN, HISS and r²SCAN", "barrier_on_the_curves_eV": {"DD-r²SCAN": "0.1 to 0.2, by where the extension begins", "HISS": 0.02, "r²SCAN": "0.0 to 0.3, by where the extension begins"}, "Marcus's_barrier_eV": {"HSE06": 0.06, "DD-r²SCAN": 0.12, "HISS": 0.05, "r²SCAN": 0.08}, "emitted_light_eV": {"HSE06": 0.85, "DD-r²SCAN": 1.11, "HISS": 0.89, "r²SCAN": 0.75}, "absorbed_light_that_frees_the_carrier_eV": {"HSE06": 5.11, "DD-r²SCAN": 5.59, "HISS": 5.59}, "doubts_on_the_cross_section": "With the coupling at As_O(+7) instead, HSE06 gives 2.6e-15 cm², though that coupling may be another orbital's. A value over 1.4e-14 cm² passes what s-wave scattering allows at 300 K, so it only shows that the capture is very fast.", "direct_multiphonon_cross_section_at_300_K_cm²": {"HSE06": 6.9e-14, "HISS": 8.1e-13}, "its_range_among_the_hybrids_in_decades": 1.1, "in_HSE06": {"coupling_eV_per_u½Å": 0.014, "coupling_taken_at": "As_O(+6)", "Sommerfeld_factor_at_300_K": 68.0, "coefficient_at_300_K_cm³_per_s": 4.6e-07, "cross_section_cm²": {"150 K": 7.8e-14, "450 K": 7.6e-14}, "its_activation_energy_near_300_K_eV": 0.0}}, "hole_capture": {"reaction": "As_O(+6) + h⁺ → As_O(+7)", "centre": "repulsive", "energy_released_eV": {"HSE06": 2.45, "DD-r²SCAN": 2.75, "HISS": 3.08, "r²SCAN": 1.42}, "barrier_on_the_curves_eV": {"HSE06": 0.01, "DD-r²SCAN": 0.05, "HISS": 0.07, "r²SCAN": 0.06}, "Marcus's_barrier_eV": {"HSE06": 0.01, "DD-r²SCAN": 0.03, "HISS": 0.06, "r²SCAN": 0.04}, "emitted_light_eV": {"HSE06": 0.18, "DD-r²SCAN": 0.42, "HISS": 0.54}, "absorbed_light_that_frees_the_carrier_eV": {"HSE06": 4.44, "DD-r²SCAN": 4.9, "HISS": 5.24, "r²SCAN": 3.4}, "doubts_on_the_cross_section": "The coupling was taken at a minimum beyond the stretch over which the curves follow one orbital, so it may be another orbital's. A point charge overstates the repulsion of so heavy or weakly screened a carrier.", "direct_multiphonon_cross_section_at_300_K_cm²": {"HSE06": "under 1e-24", "DD-r²SCAN": "under 1e-24", "HISS": "under 1e-24", "r²SCAN": "under 1e-24"}, "in_HSE06": {"coupling_eV_per_u½Å": 0.0098, "coupling_taken_at": "As_O(+7)", "Sommerfeld_factor_at_300_K": 8.7e-12}}, "agreement_between_methods": {"the_level_lies": {"in the gap's lower half": "HSE06, DD-r²SCAN and r²SCAN", "in the gap's upper half": "HISS"}, "the_lower_barrier_on_the_curves_is": {"the hole's": "HSE06", "the electron's": "HISS"}, "the_electron's_capture_is": {"inverted": "HSE06, DD-r²SCAN, HISS and r²SCAN"}, "the_hole's_capture_is": {"inverted": "HSE06, DD-r²SCAN and HISS", "not inverted": "r²SCAN"}, "range_of_λ_among_the_hybrids_as_percent_of_its_mean": 10}, "atoms_in_HSE06": {"orbital_that_takes_the_carrier": "By Löwdin's projections at x = 0.5 and one k-point, which can make like atoms differ, it has 37% on As1 (mostly s), 10% on O5 (mostly p), 10% on O2 (mostly p), 9% on O4 (mostly p) and 8% on O6 (mostly p), and 2% on the half of the atoms that is furthest from the defect.", "bonds_and_near_distances_that_change_most_Å_from_+7_to_+6": ["Zr7–O6 2.993 → 2.310", "O5–Zr8 3.069 → 2.425", "O6–As1 1.936 → 2.553", "O5–As1 1.860 → 2.370", "O4–Zr6 2.879 → 2.529", "O1–Zr2 2.977 → 2.759"], "columns": "atom | place at x = 0, in Å from the defect's middle | move to x = 1, in Å | moments at x = 0 and 1, in μB | Bader charges likewise", "nearest_atoms": ["As1 | -0.51 0.51 -1.30 | 0.09 -0.10 -0.08 | 0.00 0.31 | 2.91 2.21", "O1 | 0.23 -0.10 0.18 | -0.10 -0.28 -0.11 | 0.00 0.05 | -1.30 -1.30", "O2 | 0.31 -0.62 -2.38 | 0.10 -0.06 -0.15 | 0.00 0.16 | -1.32 -1.28", "O3 | 0.72 1.79 -1.46 | -0.02 -0.06 -0.01 | 0.00 0.02 | -1.35 -1.33", "O4 | -1.66 1.61 -0.36 | -0.16 -0.12 -0.14 | 0.00 0.15 | -1.36 -1.33", "O5 | -1.33 1.28 -2.78 | -0.14 0.29 -0.38 | 0.00 0.09 | -1.35 -1.36", "O6 | -1.93 -0.76 -0.97 | -0.42 -0.37 0.23 | 0.00 0.07 | -1.37 -1.39", "Zr1 | -1.59 0.04 1.18 | -0.11 -0.09 -0.10 | 0.00 0.01 | 2.64 2.65", "O7 | 2.44 1.56 1.86 | -0.05 -0.01 -0.01 | 0.00 0.00 | -1.39 -1.40", "Zr2 | 1.76 -2.64 0.39 | -0.04 0.03 -0.01 | 0.00 0.00 | 2.73 2.73", "Zr3 | 1.24 0.37 3.09 | -0.03 -0.02 0.01 | 0.00 0.00 | 2.74 2.74", "Zr4 | 1.74 2.82 0.26 | 0.00 0.03 0.02 | 0.00 0.00 | 2.74 2.72", "Zr5 | -0.93 -2.43 -2.00 | -0.09 0.01 0.08 | 0.00 0.01 | 2.71 2.70", "O8 | 0.82 -3.17 -1.45 | -0.05 0.01 0.02 | 0.00 0.00 | -1.33 -1.33", "Zr6 | -3.31 0.38 -2.38 | 0.11 0.02 0.06 | 0.00 0.03 | 2.71 2.71", "Zr7 | -3.71 -2.73 0.41 | 0.06 0.04 -0.05 | 0.00 0.01 | 2.71 2.74", "Zr8 | -2.80 2.74 -5.05 | 0.07 -0.09 0.12 | 0.00 0.01 | 2.76 2.76"]}, "curves_in_HSE06": {"columns": "x | Q in u½Å | the cell's energy in eV above its own minimum, of As_O(+7) | of As_O(+6). Brackets mark a point that the curve leaves out, as one charge's electrons are changing their state there or before it, and a dash one that wasn't obtained.", "points": ["-0.57 | -3.21 | 2.659 | –", "-0.45 | -2.54 | 1.450 | –", "-0.32 | -1.82 | 0.642 | (2.501)", "-0.20 | -1.15 | 0.224 | (2.059)", "0.00 | 0.00 | 0.000 | (1.723)", "0.17 | 0.94 | 0.103 | 1.409", "0.33 | 1.89 | 0.353 | 0.989", "0.50 | 2.83 | 0.689 | 0.591", "0.67 | 3.78 | 1.079 | 0.278", "0.83 | 4.72 | 1.512 | 0.074", "1.00 | 5.67 | 2.000 | 0.000", "1.23 | 6.99 | 2.832 | 0.181", "1.41 | 8.01 | 3.688 | 0.650", "1.58 | 8.94 | (4.750) | 1.458", "1.73 | 9.79 | (6.095) | 2.668"]}, "host_crystal": {"primitive_cell_Å": ["5.1534 0.0000 -0.0098", "0.0000 5.2249 0.0000", "-0.8617 0.0000 5.2606"], "supercell_matrix": [[-1, -2, -1], [1, -2, 1], [-2, 1, 1]], "nearest_image_Å": 12.5, "means_over_directions_in_r²SCAN": {"optical_permittivity": 4.86, "static_permittivity": 20.1, "mean_longitudinal_optical_phonon_meV": 87}, "masses_of_one_band_and_valley_in_HSE06": {"electron": {"density_of_states": 3.1, "harmonic_mean": 1.4}, "hole": {"density_of_states": 3.3, "harmonic_mean": 2.6}}}, "notes_on_the_results": {"notes_with_values_in_HSE06_unless_they_name_another_method": ["In As_O(+7), As has left its site.", "In As_O(+6), As has left its site.", "As_O(+6) is never the lowest charge (a negative U), by at least 1.10 eV: +7 and +5 are equal at 1.35 eV from the valence band's edge.", "In HSE06, DD-r²SCAN, HISS and r²SCAN the charge correction of As_O(+7) is large or fits poorly, so the level is less sure.", "In HSE06, DD-r²SCAN, HISS and r²SCAN the charge correction of As_O(+6) is large or fits poorly, so the level is less sure.", "In HSE06, DD-r²SCAN, HISS and r²SCAN the carrier changes its orbital on the defect between the minima. The curves keep to one orbital, so barriers beyond that change are less sure.", "In HSE06, DD-r²SCAN and HISS an atom moves by over 0.6 Å, so one straight vibration describes the change only roughly.", "In r²SCAN the range of the electron's barrier includes an extension from a point at which two orbitals seem to mix, which tends to be too high."]}, "run_times": ["HSE06 relaxation and search for lower electronic states in our DFT code, 3 runs (144 atoms): 23 to 32 s each on one H100.", "HSE06 in our DFT code: both charges' relaxations, the points of both curves, and the searches for lower electronic states (144 atoms): 181 s on one H100.", "HSE06 relaxation of the perfect supercell, and band edges in the primitive cell, in our DFT code (144 atoms): 16 s on one H200.", "HSE06 electron–phonon couplings with the band edges in our DFT code (144 atoms): 128 s on one H100.", "DD-r²SCAN in our DFT code: both charges' relaxations, the points of both curves, and the searches for lower electronic states (144 atoms): 250 s on one H100.", "DD-r²SCAN relaxation of the perfect supercell, and band edges in the primitive cell, in our DFT code (144 atoms): 24 s on one H200.", "HISS in our DFT code: both charges' relaxations, the points of both curves, and the searches for lower electronic states (144 atoms): 252 s on one H100.", "HISS relaxation of the perfect supercell, and band edges in the primitive cell, in our DFT code (144 atoms): 33 s on one H200.", "r²SCAN in our DFT code: both charges' relaxations, the points of both curves, and the searches for lower electronic states (144 atoms): 834 s on 32 vCPUs (AMD EPYC 9755).", "r²SCAN relaxation of the perfect supercell, and band edges in the primitive cell, in our DFT code (144 atoms): 12 s on 32 vCPUs (AMD EPYC)."]}